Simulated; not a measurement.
{"formula": "VMoP", "space_group": "Pnma", "property": "Bader charges", "method": {"name": "r²SCAN, with Bader's analysis of the density", "program": "our DFT code", "known_error": "In our tests on over 100 crystals, our DFT code's and VASP's mean charges of an element differed by 0.01 e in the median, and by about 0.3 e at most, in perchlorates, where our DFT code's match a calculation with all the electrons."}, "notes": ["A Bader charge is not an oxidation state: in a salt it's usually smaller, and in an alloy it also counts how the atoms share the space.", "Our own script averages the atoms' charges, and gives any maximum of the density on a bond between two like atoms of a non-metal or metalloid to those atoms.", "Electrons between the atoms, as in an electride, count as an atom's unless the density has a maximum there."], "structure": {"cell": {"a": 6.511, "b": 3.247, "c": 7.488}, "sites": [["V", "4c", 0.1366, 0.25, 0.0582], ["Mo", "4c", 0.028, 0.25, 0.6557], ["P", "4c", 0.2644, 0.25, 0.3544]], "relaxed_in": "r²SCAN", "starting_structure": "a calculated one from the Alexandria database"}, "values": {"mean_charges_e": {"V": 0.89, "Mo": 0.53, "P": -1.42}, "mean_basin_volumes_Å3": {"V": 9.7, "Mo": 14.4, "P": 15.5}}, "ground_state": {"method": "r²SCAN", "program": "our DFT code", "energy_above_hull_meV_per_atom": 32, "magnetic_order": "none"}, "run_times": {"this_property": ["Our DFT code, r²SCAN single point with Bader charges (12 atoms, 550 k-points): 41 s on 4 vCPUs (AMD EPYC)."]}}